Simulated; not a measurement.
{"what": "Modifying a surface, as before an etch: added S, on bare Cu(110)", "coverage": "12 S atoms in the cell, which is 16.7 per nm², or 3/2 for each (1×1) cell of the unreconstructed face", "series": "The coverage changes, through 1, 2, 4, 6, 8 and 12 in the cell.", "method": "Plane-wave PAW DFT in our DFT code, with a smooth cutoff centred on 570 eV, a Γ-centred 3×5 mesh, a dipole correction, and Gaussian smearing of 0.2 eV, extrapolated to zero. Slabs and gases were relaxed in r²SCAN+rVV10. RPBE and rev-vdW-DF2 are single points on the r²SCAN+rVV10 structures and lattice, and of those only rev-vdW-DF2 has dispersion. The cell keeps the untreated lattice, so a modified layer can be strained. Energies have no zero-point, thermal or spin–orbit terms, and none is a barrier. Each slab's energy had a search for lower electronic states, spin-polarised ones included. Each gas is the lowest of a few shapes, in each functional's own lowest spin, which needn't be the measured ground state.", "starting_surface": "Cu₆₄, over 71.7 Å². The slab was cut from the bulk crystal, with 8 atomic layers. The lowest 3 are held at the bulk's places.", "search": "Basin hopping with short anneals, on the learned potentials PET-MAD-XS and PET-MAD-S (1.6), which have no spin, tried 12,587 structures, with the added atoms on the surface, in its bonds and beneath it. From the lowest, 400 more were tried on another learned potential. The lowest structures at a lower coverage (repeated at other sites) and with other added elements were also tried here, first on a learned potential. The surface's own atoms could move, but none was added or lost. A structure didn't count if a molecule had come off, if two like added atoms had bonded, if one lay among the held atoms, or if it stood over 6 Å above the starting top. DFT calculated 20 of them and relaxed 12, with PET-MAD-S choosing the optimiser's steps. DFT ranked them without spin, apart from the few that had a search for lower states, and then tried 18 of the others again with spin. The lowest in this cell needn't be the real surface's form, nor one that it can reach.", "known_errors": "This kind's check against measurements passed for structures, and missed for energies and levels. In r²SCAN+rVV10, 25 bond lengths of adatoms on metals, Si and Ge were off by a mean 1.3% (0.03 Å), and the commonest site was right in all 30 layers, though for I on Ni(100) the lowest structure was a rebuilt one, and not the measured overlayer. It overbound H, O, Cl and I on metals by a mean 12% of the bond to the free atom (0.41 eV in 14 cases, against a mark of 8%), and by 28% in the four with a halogen. On those 14, rev-vdW-DF2 erred by 12% and RPBE by 5%. They take the lowest calculated coverage, which can be below the measured one. In r²SCAN+rVV10, eight changes of a work function, ionisation energy or electron affinity were off by a mean 38% (0.51 eV, against a mark of 25%), and 11 of 12 measured signs were right. The largest error was 87% (2.6 eV), for O on diamond, where the search found a rebuilt layer that the real surface needn't have. Against nine measured enthalpies of reactions among main-group gases, the bare electronic energies were off by a mean 2% (0.16 eV) in r²SCAN+rVV10, 8% in RPBE, 5% in rev-vdW-DF2 and 2% in HSE06. Against four of tungsten's fluorides, which also lack spin–orbit coupling, r²SCAN+rVV10 overbound by a mean 7% (0.9 eV). Removal energies haven't been checked against measurements, and aren't etch rates. They can jump by several eV between coverages, with how well the hole heals. Of about 1,600 whose remaining atoms another calculation also reached, a fifth were over 10% lower with the rest in its lowest known form. RPBE's removal energies can be far below the others'. In one test each on Si, TiN and HfO₂, relaxing the slabs in RPBE at its own volume raised them by 1, 5 and 19% (up to 0.65 eV), which closed under a fifth of that difference. A second search, twice as hard and from another seed, ended over 0.05 eV a cell above or below the first in 3 of 78 plain overlayers, and in 33 of 76 rebuilt layers. Those 33 differed by a median 3% of the mean reaction energy (0.04 eV), and four by over 10%. On the same structures and one k-point, VASP differed from our DFT code by a mean 0.7% in both 173 reaction energies (0.01 eV) and 100 removal energies (0.03 eV). Lower structures can still have been missed. A rebuilt layer's shift of levels depends on the structure that its search ended in, which all the methods share. In 76 such layers a second search moved it by a mean 22% (0.24 eV) in r²SCAN+rVV10, and by up to 2 eV, with a change of sign. It moved 78 plain overlayers' shifts by a mean 4%, and seven of those by 0.05 to 0.5 eV.", "lowest_structure_in_r²SCAN+rVV10": "Back bonds broken in the cell: 54. Added atoms that lie beneath a neighbour: 6. Atoms other than H, N, O, S and halogens that lie over 1.2 Å from the starting places that they best match: 10 Cu (up to 3.9 Å; 10 lifted by over 1.5 Å, and at most 3.7). With so many moved, another matching of the atoms could give far fewer broken and new bonds. New bonds among the surface's own atoms: 4 Cu–Cu.", "reaction_energies_eV (negative is downhill)": [{"reaction": "1/2 S₂(g) → S(surface)", "mean_from_the_starting_surface": {"r²SCAN+rVV10": -1.74, "RPBE": -1.1, "rev-vdW-DF2": -1.57}, "methods_on_its_sign": "they agree", "mean_from_8_to_12_in_the_cell": {"r²SCAN+rVV10": -1.29, "RPBE": -0.83, "rev-vdW-DF2": -1.2}}, {"reaction": "S(g) → S(surface)", "mean_from_the_starting_surface": {"r²SCAN+rVV10": -4.16, "RPBE": -3.44, "rev-vdW-DF2": -4.03}, "methods_on_its_sign": "they agree"}, {"reaction": "H₂S(g) → S(surface) + H₂(g)", "mean_from_the_starting_surface": {"r²SCAN+rVV10": -0.92, "RPBE": -0.34, "rev-vdW-DF2": -0.8}, "methods_on_its_sign": "they agree"}], "taking_off_an_atom": {"about": "The energy to take one atom of the surface into the gas, alone or with ligands from within 5 Å. PET-MAD-S ranked up to 12 unlike atoms that have enough within that reach, mostly with only their own and the nearest others, and DFT relaxed what the easiest of those left behind. That had no further search, so each value is an upper bound on its reaction's energy in this cell. A lone atom was taken from a modified site. Bonds and moves are net changes, since a like atom can drop into the hole. Only these products were tried.", "from_this_surface": [{"leaves_as": "Cu(g)", "its_unpaired_electrons_in_r²SCAN+rVV10": 1, "energy_eV": {"r²SCAN+rVV10": 4.54, "RPBE": 3.12, "rev-vdW-DF2": 3.89}, "methods_on_the_sign": "they agree", "bonds_cut": {"Cu–Cu": 4, "Cu–S": 3}, "net_bonds_gained_by_the_rest": {"Cu–S": 2, "Cu–Cu": -3}, "atoms_tried": 7, "largest_move_of_the_rest_Å": 0.81}], "from_the_starting_surface": [{"leaves_as": "Cu(g)", "its_unpaired_electrons_in_r²SCAN+rVV10": 1, "energy_eV": {"r²SCAN+rVV10": 4.51, "RPBE": 3.31, "rev-vdW-DF2": 3.91}, "methods_on_the_sign": "they agree", "bonds_cut": {"Cu–Cu": 7}, "atoms_tried": 3, "largest_move_of_the_rest_Å": 0.06}]}, "the_modified_layer": {"about": "All in r²SCAN+rVV10, as means over each group. For the surface's own atoms, two numbers are the values before and after the modification. Bonds are judged by distance. A back bond joins two of the starting surface's atoms, other than H and terminal groups, and counts as broken once it's 25% longer or another atom has gone into it. ICOHP (more negative for a stronger covalent bond, and not a bond energy) and the bond order ICOBI come from our DFT code's own, still provisional projection, and compare only between bonds of the same elements. Bader's charges are left out where their basins are in doubt. Löwdin's depend on the projection, and show only trends.", "added_atoms": [{"atoms": "4 S, bonded to 4 Cu", "height_over_those_Å": 0.84, "Bader_charge_e": -0.7, "Löwdin_charge_e": -0.68, "S–Cu": {"length_Å": 2.24, "range_Å": [2.14, 2.36], "ICOHP_eV": -2.26, "ICOBI": 0.34}}, {"atoms": "2 S, bonded to 6 Cu, with at least one of those over 0.6 Å above it", "height_over_those_Å": 0.65, "Bader_charge_e": -0.82, "Löwdin_charge_e": -0.8, "S–Cu": {"length_Å": 2.361, "range_Å": [2.26, 2.45], "ICOHP_eV": -1.52, "ICOBI": 0.2}}, {"atoms": "2 S, bonded to 5 Cu, with at least one of those over 0.6 Å above it", "height_over_those_Å": 0.1, "Bader_charge_e": -0.79, "Löwdin_charge_e": -0.76, "S–Cu": {"length_Å": 2.278, "range_Å": [2.22, 2.43], "ICOHP_eV": -1.83, "ICOBI": 0.23}}, {"atoms": "2 S, bonded to 8 Cu, with at least one of those over 0.6 Å above it", "height_over_those_Å": 0.54, "Bader_charge_e": -0.83, "Löwdin_charge_e": -0.82, "S–Cu": {"length_Å": 2.467, "range_Å": [2.27, 2.63], "ICOHP_eV": -1.13, "ICOBI": 0.15}}, {"atoms": "1 S, bonded to 6 Cu", "height_over_those_Å": -0.07, "Bader_charge_e": -0.84, "Löwdin_charge_e": -0.77, "S–Cu": {"length_Å": 2.312, "range_Å": [2.21, 2.45], "ICOHP_eV": -1.71, "ICOBI": 0.23}}, {"atoms": "1 S, bonded to 5 Cu", "height_over_those_Å": 0.28, "Bader_charge_e": -0.82, "Löwdin_charge_e": -0.78, "S–Cu": {"length_Å": 2.29, "range_Å": [2.21, 2.39], "ICOHP_eV": -1.97, "ICOBI": 0.28}}], "lowest_and_highest_added_atom_over_the_starting_top_Å": [-1.18, 3.31], "mean_distance_to_the_nearest_like_added_atom_Å": {"S": 3.43}, "the_surface's_atoms": [{"atoms": "6 Cu, bonded to 1 S of the added atoms", "rise_Å": -0.01, "Bader_charge_e": [0.01, 0.1], "change_of_Löwdin_charge_e": 0.12, "back_bonds_an_atom": {"before": 12.0, "kept": 10.3, "broken": 1.7}, "kept_back_bonds": {"to": "Cu", "length_Å": [2.519, 2.526], "ICOHP_eV": [-0.84, -0.82], "ICOBI": [0.102, 0.107]}}, {"atoms": "4 Cu, bonded to 2 S of the added atoms", "rise_Å": 0.01, "Bader_charge_e": [0.0, 0.29], "change_of_Löwdin_charge_e": 0.25, "back_bonds_an_atom": {"before": 11.5, "kept": 8.0, "broken": 3.5}, "kept_back_bonds": {"to": "Cu", "length_Å": [2.527, 2.563], "ICOHP_eV": [-0.82, -0.73], "ICOBI": [0.101, 0.099]}}, {"atoms": "1 lifted Cu, bonded to 2 S of the added atoms", "rise_Å": 2.65, "Bader_charge_e": [0.0, 0.44], "change_of_Löwdin_charge_e": 0.42, "back_bonds_an_atom": {"before": 7.0, "kept": 3.0, "broken": 4.0}, "kept_back_bonds": {"to": "Cu", "length_Å": [2.478, 2.576], "ICOHP_eV": [-0.97, -0.69], "ICOBI": [0.148, 0.104]}}, {"atoms": "4 Cu, bonded to 3 S of the added atoms", "rise_Å": 0.11, "Bader_charge_e": [0.0, 0.36], "change_of_Löwdin_charge_e": 0.31, "back_bonds_an_atom": {"before": 11.5, "kept": 7.0, "broken": 4.5}, "kept_back_bonds": {"to": "Cu", "length_Å": [2.519, 2.581], "ICOHP_eV": [-0.82, -0.66], "ICOBI": [0.101, 0.093]}}, {"atoms": "7 lifted Cu, bonded to 3 S of the added atoms", "rise_Å": 2.67, "Bader_charge_e": [-0.01, 0.48], "change_of_Löwdin_charge_e": 0.45, "back_bonds_an_atom": {"before": 9.3, "kept": 3.1, "broken": 6.1, "new": {"Cu": 1.0}}, "kept_back_bonds": {"to": "Cu", "length_Å": [2.485, 2.749], "ICOHP_eV": [-0.92, -0.43], "ICOBI": [0.134, 0.065]}}, {"atoms": "2 Cu, bonded to 4 S of the added atoms", "rise_Å": 0.23, "Bader_charge_e": [0.0, 0.52], "change_of_Löwdin_charge_e": 0.47, "back_bonds_an_atom": {"before": 7.0, "kept": 4.0, "broken": 3.0}, "kept_back_bonds": {"to": "Cu", "length_Å": [2.456, 2.856], "ICOHP_eV": [-0.88, -0.31], "ICOBI": [0.132, 0.05]}}, {"atoms": "2 lifted Cu, bonded to 4 S of the added atoms", "rise_Å": 2.49, "Bader_charge_e": [0.0, 0.61], "change_of_Löwdin_charge_e": 0.6, "back_bonds_an_atom": {"before": 7.0, "kept": 1.5, "broken": 5.5, "new": {"Cu": 0.5}}, "kept_back_bonds": {"to": "Cu", "length_Å": [2.517, 2.588], "ICOHP_eV": [-1.03, -0.45], "ICOBI": [0.162, 0.08]}}], "broken_back_bonds_in_the_cell": 54}, "levels_eV": {"work_function_before_and_after": {"r²SCAN+rVV10": [4.54, 5.37], "RPBE": [4.3, 5.08], "rev-vdW-DF2": [4.73, 5.43]}, "its_change": {"r²SCAN+rVV10": 0.83, "RPBE": 0.78, "rev-vdW-DF2": 0.71}}, "other_structures": {"others_that_r²SCAN+rVV10_relaxed_to_within_0.01_to_0.2_eV_a_cell": 2, "some_with_other_sites_or_bonds (which needn't be the next lowest)": [{"r²SCAN+rVV10_energy_above_this_one_eV_a_cell": 0.31, "added_atoms": "5 S bonded to 7 Cu, with at least one of those over 0.6 Å above it; 2 S bonded to 4 Cu; 2 S bonded to 5 Cu; 2 S bonded to 5 Cu, with at least one of those over 0.6 Å above it; 1 S bonded to 6 Cu, with at least one of those over 0.6 Å above it. Broken bonds of the surface's own: 52. New ones: 7."}]}, "structure": {"about": "Relaxed in r²SCAN+rVV10, in Cartesian Å, and without its 32 deepest atoms.", "cell": [[10.07, 0.0, 0.0], [0.0, 7.121, 0.0], [0.0, 0.0, 28.0]], "added": ["S 2.37 5.42 14.03", "S 2.37 1.70 14.03", "S 5.63 5.55 13.80", "S 5.63 1.57 13.79", "S 8.65 3.56 13.11", "S 9.43 0.00 12.73", "S 2.45 3.56 10.61", "S 2.49 7.12 10.57", "S 5.95 0.00 10.27", "S 5.96 3.56 10.23", "S 9.05 5.32 9.54", "S 9.05 1.80 9.54"], "others": ["Cu 3.99 0.00 13.76", "Cu 4.96 3.56 13.37", "Cu 0.31 4.94 13.33", "Cu 0.31 2.18 13.32", "Cu 7.76 5.78 13.28", "Cu 7.76 1.35 13.28", "Cu 2.49 3.56 12.87", "Cu 1.68 0.00 12.67", "Cu 5.72 5.30 11.59", "Cu 5.72 1.82 11.59", "Cu 8.11 3.55 10.97", "Cu 8.10 0.00 10.94", "Cu 1.25 5.34 9.68", "Cu 1.25 1.78 9.68", "Cu 3.83 5.32 9.61", "Cu 3.83 1.80 9.61", "Cu 7.51 0.00 8.41", "Cu 7.52 3.56 8.40", "Cu 0.03 7.12 8.29", "Cu 0.04 3.56 8.27", "Cu 2.54 3.56 8.25", "Cu 2.54 7.12 8.25", "Cu 5.05 7.12 8.23", "Cu 5.04 3.56 8.20", "Cu 8.79 1.78 7.09", "Cu 8.79 5.34 7.09", "Cu 6.29 1.78 7.03", "Cu 6.29 5.34 7.03", "Cu 3.78 5.34 7.02", "Cu 3.78 1.78 7.02", "Cu 1.27 1.78 7.02", "Cu 1.27 5.34 7.02"]}, "run_times": ["r²SCAN+rVV10 relaxation of the starting surface in our DFT code, with other functionals' single points (64 atoms): 1,625 s on 16 vCPUs (AMD EPYC).", "r²SCAN+rVV10 relaxations of a gas in our DFT code, with other functionals' single points, 5 runs (1 to 3 atoms): 29 to 671 s each on 8 vCPUs (AMD EPYC).", "relaxations with the treatment undone, on the learned potential PET-MAD-S (1.6): 29 s on 32 vCPUs (Intel Xeon).", "r²SCAN+rVV10 relaxations of the surfaces that products leave behind, in our DFT code, with other functionals' single points, 2 runs (63 to 75 atoms): 877 to 1,754 s each on 32 vCPUs (AMD EPYC, Intel Xeon).", "basin hopping on the learned potentials PET-MAD-XS and PET-MAD-S (1.6), 2 runs (76 atoms): 1,259 to 1,522 s each on 16 vCPUs (AMD EPYC, Intel Xeon).", "random changes to structures, with no calculation, 2 runs: 6 to 8 s each on 4 vCPUs (AMD EPYC).", "relaxations with a learned potential, and not DFT, 4 runs (76 atoms): 1 to 42 s each on one shared H100.", "r²SCAN+rVV10 relaxations of a coverage's candidates in our DFT code, with other functionals' single points, 2 runs (76 atoms): 4,621 to 4,732 s each on 32 vCPUs (AMD EPYC, Intel Xeon 6975P-C)."]}